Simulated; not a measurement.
{"material": "Pd₃Sn on AlGaN₂(10-10)", "family": "contacts to nitride semiconductors", "design": {"semiconductor": "AlGaN2", "face": "(10-10)", "contact": "Pd3Sn"}, "name": "Pd₃Sn on AlGaN₂(10-10)", "semiconductor": "AlGaN2", "semiconductor_face": "(10-10)", "contact": "Pd3Sn", "contact_structure": "relaxed from COD 9004160", "contact_space_group": "Pm-3m", "spin": "none, so any magnetic order is left out", "terminating_element": null, "segregated_element": null, "method": "Periodic cells of alternating semiconductor and contact, each with two interfaces and its own orientation of the contact, which takes the strain. The learned potential PET-MAD chose each cell's endings and arrangement. Our DFT code then relaxed all but the semiconductor's middle in r²SCAN (PAW, 480 eV). A barrier joins r²SCAN's Fermi level to the bulk's HSE06 band edges through the electrostatic potential in that middle, with spin–orbit coupling in the valence edge. It is the named face's, and the interface energy is the mean of that face's and the opposite one's. The interface energy is against the bulk semiconductor and the strained contact, whose strain energy is the learned potential's, at the chemical potentials given, which are in the middle of any range that is left free, and against the pure element for any added atoms. That with no reservoir has each cell at the potentials that favour it least, of those that the two crystals allow with the difference between the two mixed elements held as given. A relaxation has settled once its forces are under 0.12 eV/Å and the next step promises under 0.03 eV, or once they are under 0.35 eV/Å and two steps have gained under 0.03 eV.", "check_against_measurements": {"summary": "This method failed its comparison with measurements on such contacts. Against published electron barriers of 13 contacts on GaN and AlN, it was 1.16 eV off (root mean square), though studies of n-type and p-type layers differ by more than that among themselves. Within one study, the difference between two contacts was 1.00 eV off, which is worse than the 0.42 eV of predicting none. AlGaN₂, BN, most compounds and interface energies are unchecked. That comparison came before the search was made to favour stoichiometric faces, and a rerun of most of its cases was still worse than predicting none. The calculated gaps of GaN and AlN are 3.15 and 5.61 eV, against a measured 3.43 (Liu et al., MRS Proceedings) and 6.02 (Physical Review B 82, 075208, 2010). So these values are this method's, and aren't known to be a real contact's.", "properties": {}}, "notes": ["with one cell, the barrier is that of the arrangement found, and another search could give a different one", "this face is nonpolar, but the ordered crystal's two sides differ, so the barrier is one side's, and is rough, as the potential's slope in the semiconductor's middle is followed in a straight line to the face", "every interface is clean and at 0 K; the search lets the outer 3 to 4 Å of each crystal mix, which for a reactive metal can take up most or all of the contact, as that may be only 11 Å thick", "the search is short and can miss the lowest arrangement, and the barriers have no image lowering or band bending", "the k-mesh is shifted to leave out the zone's centre, so states at a band's very edge aren't sampled; a negative barrier means that the Fermi level lies in the band, and its size is rough", "VASP supplied the band edges' small steps from the k-mesh to the true extrema, and the spin–orbit shift", "the two mixed elements' chemical potentials differ as the energies of formation of AlN and GaN do, or as nearly as the contact allows", "in choosing the cells, any more or less N than a stoichiometric face has was priced at whichever end of the semiconductor's range of chemical potentials favours it least", "AlGaN₂ is an ordered crystal, which stands for the alloy with equal parts"], "electron_barrier_eV": 2.25, "hole_barrier_eV": 1.93, "hse06_band_gap_eV": 4.18, "interface_energy_J_per_m2": 1.89, "interface_energy_with_no_reservoir_J_per_m2": 2.02, "values_are": "means over the cells", "cells_without_a_result": 0, "barrier_standard_error_eV": 0.27, "barrier_standard_error_is": "from the 0.27 eV by which such a contact's cells usually scatter", "chemical_potentials_against_the_elements_eV": {"Al": -2.6, "Ga": -0.65, "N": -0.65, "Pd": -0.36, "Sn": -1.08}, "cells": [{"contact_face": "(100)", "contact_strains_percent": [6.5, -6.0], "area_angstrom2": 64.1, "formula": "Al36Ga37N72Pd47Sn16", "electron_barrier_eV": 2.25, "hole_barrier_eV": 1.93, "interface_energy_J_per_m2": 1.89, "rough_electron_barrier_at_the_opposite_face_eV": 1.89, "k_mesh": [4, 4, 1], "largest_force_eV_per_angstrom": 0.096, "relaxation_settled": true, "thickest_mixed_layer_angstrom": 0.0, "contact_atoms": 63, "contact_atoms_over_3.6_angstrom_from_the_semiconductors": 46, "structure_from_the_learned_potential": {"lattice_angstrom": [[3.145, 5.098, 0.0], [-9.436, 5.098, 0.0], [-0.068, -2.458, 41.124]], "species": ["Pd", "Pd", "Pd", "Pd", "Pd", "Pd", "Pd", "Pd", "Sn", "Sn", "Pd", "Sn", "Pd", "Pd", "Sn", "Pd", "N", "N", "N", "N", "Al", "Al", "Al", "Al", "Ga", "Ga", "N", "Ga", "N", "Ga", "N", "N", "N", "N", "Al", "N", "Al", "N", "Al", "Al", "N", "N", "N", "N", "Ga", "Ga", "Ga", "Ga", "Al", "N", "Al", "N", "Al", "N", "Al", "N", "Ga", "N", "Ga", "N", "Ga", "N", "Ga", "N", "Al", "N", "Al", "N", "Al", "N", "Al", "N", "Ga", "N", "Ga", "N", "Ga", "N", "Ga", "N", "Al", "N", "Al", "N", "Al", "N", "Al", "N", "Ga", "N", "Ga", "N", "Ga", "N", "Ga", "N", "Al", "N", "Al", "N", "Al", "N", "Al", "N", "Ga", "N", "Ga", "N", "Ga", "N", "Ga", "N", "Al", "N", "Al", "N", "Al", "N", "Al", "N", "Ga", "N", "Ga", "N", "Ga", "N", "Ga", "N", "Al", "Al", "Al", "Al", "N", "N", "N", "N", "N", "N", "N", "Ga", "Ga", "N", "Ga", "Ga", "Al", "N", "Al", "N", "Al", "N", "N", "Al", "N", "N", "N", "Ga", "N", "Ga", "Ga", "Ga", "Ga", "Pd", "Pd", "Pd", "Pd", "Pd", "Pd", "Pd", "Pd", "Pd", "Pd", "Sn", "Sn", "Pd", "Sn", "Sn", "Pd", "Pd", "Pd", "Pd", "Pd", "Pd", "Pd", "Pd", "Pd", "Pd", "Pd", "Pd", "Sn", "Sn", "Sn", "Sn", "Pd", "Pd", "Pd", "Pd", "Pd", "Pd", "Pd", "Pd", "Pd", "Pd", "Pd", "Pd", "Sn", "Sn", "Sn", "Sn"], "cartesian_positions_angstrom": [[-6.211, 5.512, -15.783], [-2.259, 6.856, -15.731], [-1.49, 2.984, -15.706], [0.911, 1.785, -15.713], [0.109, 5.564, -15.64], [2.44, 4.227, -15.592], [-3.897, 4.164, -15.664], [-4.656, 8.033, -15.339], [-2.013, 4.953, -13.908], [-0.926, 1.128, -13.807], [-7.813, 5.281, -13.549], [-5.884, 3.257, -13.517], [0.356, 3.748, -13.512], [-4.642, 5.704, -13.49], [-6.55, 7.676, -13.457], [-3.393, 2.005, -13.321], [-6.291, 8.325, -11.38], [-3.175, 3.131, -11.383], [-3.133, 8.336, -11.354], [0.023, 3.282, -11.339], [-6.308, 5.116, -11.279], [-0.002, 5.133, -11.275], [-3.218, 4.993, -11.263], [-6.237, 10.191, -11.254], [-1.556, 2.567, -10.521], [-4.708, 7.646, -10.491], [-1.627, 5.659, -10.448], [1.554, 2.59, -10.455], [1.602, 5.701, -10.444], [-1.584, 7.612, -10.452], [-4.738, 5.696, -10.408], [-7.848, 5.72, -10.385], [-4.716, 8.309, -8.659], [-1.573, 3.199, -8.659], [-1.581, 5.084, -8.607], [-4.726, 3.203, -8.638], [1.579, 5.115, -8.604], [1.581, 3.224, -8.63], [-4.727, 5.093, -8.578], [-7.857, 5.104, -8.574], [-0.006, 5.678, -7.73], [-3.148, 5.674, -7.714], [0.002, 0.589, -7.71], [-6.289, 5.683, -7.7], [-3.142, 2.546, -7.731], [-0.001, 2.557, -7.726], [-6.287, 7.651, -7.722], [-3.15, 7.64, -7.72], [-3.144, 5.102, -5.891], [-3.145, 3.207, -5.913], [-0.0, 5.107, -5.898], [-0.001, 3.213, -5.91], [-6.29, 5.104, -5.884], [-3.148, 8.307, -5.91], [-0.0, 0.01, -5.891], [-6.289, 8.31, -5.908], [-4.718, 2.55, -4.994], [-1.573, 5.681, -4.994], [-1.573, 2.55, -4.994], [1.573, 5.681, -4.994], [-4.718, 7.647, -4.994], [-4.718, 5.681, -4.994], [1.573, 2.55, -4.994], [-7.864, 5.681, -4.994], [-1.573, 5.109, -3.178], [-1.573, 3.217, -3.178], [1.573, 5.109, -3.178], [1.573, 3.217, -3.178], [-4.718, 5.109, -3.178], [-4.718, 3.217, -3.178], [-7.864, 5.109, -3.178], [-4.718, 8.314, -3.178], [-3.145, 2.55, -2.27], [0.0, 5.681, -2.27], [0.0, 2.55, -2.27], [0.0, 0.584, -2.27], [-3.145, 7.647, -2.27], [-3.145, 5.681, -2.27], [-6.291, 7.647, -2.27], [-6.291, 5.681, -2.27], [0.0, 5.109, -0.454], [0.0, 3.217, -0.454], [0.0, 0.012, -0.454], [-6.291, 8.314, -0.454], [-3.145, 5.109, -0.454], [-3.145, 3.217, -0.454], [-6.291, 5.109, -0.454], [-3.145, 8.314, -0.454], [-1.573, 2.55, 0.454], [1.573, 5.681, 0.454], [1.573, 2.55, 0.454], [-7.864, 5.681, 0.454], [-4.718, 2.55, 0.454], [-1.573, 5.681, 0.454], [-4.718, 7.647, 0.454], [-4.718, 5.681, 0.454], [1.573, 5.109, 2.27], [1.573, 3.217, 2.27], [-7.864, 5.109, 2.27], [-4.718, 8.314, 2.27], [-1.573, 5.109, 2.27], [-1.573, 3.217, 2.27], [-4.718, 5.109, 2.27], [-4.718, 3.217, 2.27], [0.0, 2.55, 3.178], [0.0, 0.584, 3.178], [-6.291, 7.647, 3.178], [-6.291, 5.681, 3.178], [-3.145, 2.55, 3.178], [0.0, 5.681, 3.178], [-3.145, 7.647, 3.178], [-3.145, 5.681, 3.178], [0.0, 0.012, 4.994], [-6.291, 8.314, 4.994], [-6.291, 5.109, 4.994], [-3.145, 8.314, 4.994], [0.0, 5.109, 4.994], [0.0, 3.217, 4.994], [-3.145, 5.109, 4.994], [-3.145, 3.217, 4.994], [1.576, 2.548, 5.9], [-7.862, 5.682, 5.905], [-4.718, 7.65, 5.905], [-4.72, 5.686, 5.904], [-1.572, 2.551, 5.894], [1.575, 5.686, 5.894], [-4.721, 2.556, 5.901], [-1.575, 5.69, 5.892], [-1.579, 5.12, 7.698], [1.582, 5.108, 7.702], [-7.857, 5.11, 7.723], [-4.723, 5.122, 7.723], [-1.571, 3.223, 7.716], [1.578, 3.214, 7.723], [-4.724, 3.226, 7.725], [-4.722, 8.314, 7.731], [-0.002, 5.697, 8.573], [-3.142, 5.698, 8.614], [0.004, 0.58, 8.617], [0.002, 2.532, 8.595], [-3.147, 2.556, 8.598], [-6.293, 5.684, 8.64], [-3.152, 7.659, 8.636], [-6.287, 7.638, 8.638], [0.024, 5.132, 10.37], [0.002, 3.249, 10.422], [-3.156, 5.158, 10.438], [-3.142, 3.27, 10.436], [-6.296, 10.197, 10.458], [-3.153, 8.346, 10.471], [-6.314, 8.311, 10.476], [-6.287, 5.137, 10.493], [1.562, 5.733, 11.194], [-1.544, 5.753, 11.234], [-4.706, 5.768, 11.278], [-1.554, 2.526, 11.282], [-7.88, 5.681, 11.325], [-7.904, 7.616, 11.313], [-1.567, 7.702, 11.328], [-4.728, 7.682, 11.441], [-1.264, 5.24, 13.058], [-5.186, 9.52, 13.202], [-2.992, 3.192, 13.255], [1.404, 5.567, 13.355], [-4.549, 5.462, 13.411], [-0.142, 3.006, 13.495], [-2.794, 7.978, 13.538], [-6.955, 7.009, 13.554], [-5.002, 7.686, 15.361], [-0.411, 5.068, 15.442], [0.386, 1.039, 15.408], [-6.619, 4.969, 15.353], [2.01, 3.785, 15.337], [-4.262, 3.783, 15.591], [-2.816, 6.19, 15.525], [-1.95, 2.343, 15.524], [-5.477, 9.443, 17.467], [-4.687, 5.696, 17.501], [-0.769, 6.898, 17.486], [0.031, 3.06, 17.381], [1.587, 5.575, 17.484], [-7.043, 6.917, 17.337], [-3.117, 8.203, 17.472], [-2.315, 4.346, 17.506], [0.435, 1.171, 19.436], [-5.094, 7.569, 19.478], [-4.307, 3.724, 19.466], [-0.372, 4.971, 19.46], [1.98, 3.677, 19.44], [-6.666, 5.008, 19.441], [-2.727, 6.283, 19.47], [-1.939, 2.426, 19.452], [-5.488, 9.442, 21.51], [-4.692, 5.632, 21.445], [-0.759, 6.918, 21.461], [0.019, 3.071, 21.431], [1.604, 5.625, 21.436], [-7.057, 6.895, 21.449], [-3.125, 8.192, 21.484], [-2.334, 4.354, 21.451], [0.424, 1.228, 23.447], [-5.148, 7.432, 23.526], [-4.279, 3.77, 23.495], [-0.354, 4.977, 23.418], [2.0, 3.7, 23.459], [-6.65, 4.992, 23.46], [-2.742, 6.281, 23.415], [-1.96, 2.434, 23.447]]}, "structure_relaxed_in_r2scan": {"lattice_angstrom": [[3.145, 5.098, 0.0], [-9.436, 5.098, 0.0], [-0.065, -2.465, 41.113]], "species": ["Pd", "Pd", "Pd", "Pd", "Pd", "Pd", "Pd", "Pd", "Sn", "Sn", "Pd", "Sn", "Pd", "Pd", "Sn", "Pd", "N", "N", "N", "N", "Al", "Al", "Al", "Al", "Ga", "Ga", "N", "Ga", "N", "Ga", "N", "N", "N", "N", "Al", "N", "Al", "N", "Al", "Al", "N", "N", "N", "N", "Ga", "Ga", "Ga", "Ga", "Al", "N", "Al", "N", "Al", "N", "Al", "N", "Ga", "N", "Ga", "N", "Ga", "N", "Ga", "N", "Al", "N", "Al", "N", "Al", "N", "Al", "N", "Ga", "N", "Ga", "N", "Ga", "N", "Ga", "N", "Al", "N", "Al", "N", "Al", "N", "Al", "N", "Ga", "N", "Ga", "N", "Ga", "N", "Ga", "N", "Al", "N", "Al", "N", "Al", "N", "Al", "N", "Ga", "N", "Ga", "N", "Ga", "N", "Ga", "N", "Al", "N", "Al", "N", "Al", "N", "Al", "N", "Ga", "N", "Ga", "N", "Ga", "N", "Ga", "N", "Al", "Al", "Al", "Al", "N", "N", "N", "N", "N", "N", "N", "Ga", "Ga", "N", "Ga", "Ga", "Al", "N", "Al", "N", "Al", "N", "N", "Al", "N", "N", "N", "Ga", "N", "Ga", "Ga", "Ga", "Ga", "Pd", "Pd", "Pd", "Pd", "Pd", "Pd", "Pd", "Pd", "Pd", "Pd", "Sn", "Sn", "Pd", "Sn", "Sn", "Pd", "Pd", "Pd", "Pd", "Pd", "Pd", "Pd", "Pd", "Pd", "Pd", "Pd", "Pd", "Sn", "Sn", "Sn", "Sn", "Pd", "Pd", "Pd", "Pd", "Pd", "Pd", "Pd", "Pd", "Pd", "Pd", "Pd", "Pd", "Sn", "Sn", "Sn", "Sn"], "cartesian_positions_angstrom": [[-6.225, 5.52, -15.79], [-2.252, 6.908, -15.693], [-1.506, 2.993, -15.704], [0.889, 1.784, -15.754], [0.102, 5.582, -15.609], [2.412, 4.21, -15.571], [-3.892, 4.209, -15.708], [-4.667, 8.05, -15.336], [-2.018, 4.977, -13.927], [-0.929, 1.115, -13.826], [-7.817, 5.304, -13.565], [-5.911, 3.311, -13.531], [0.312, 3.673, -13.523], [-4.64, 5.734, -13.526], [-6.552, 7.687, -13.475], [-3.392, 2.123, -13.374], [-6.296, 8.317, -11.387], [-3.171, 3.141, -11.366], [-3.126, 8.338, -11.363], [0.027, 3.288, -11.325], [-6.314, 5.123, -11.27], [0.003, 5.128, -11.264], [-3.212, 5.003, -11.286], [-6.228, 10.199, -11.288], [-1.556, 2.576, -10.517], [-4.707, 7.648, -10.5], [-1.622, 5.664, -10.442], [1.557, 2.589, -10.452], [1.61, 5.705, -10.444], [-1.579, 7.621, -10.454], [-4.736, 5.696, -10.396], [-7.852, 5.72, -10.364], [-4.716, 8.306, -8.656], [-1.57, 3.2, -8.647], [-1.581, 5.086, -8.611], [-4.725, 3.203, -8.628], [1.582, 5.117, -8.611], [1.583, 3.226, -8.622], [-4.725, 5.094, -8.582], [-7.86, 5.103, -8.574], [-0.004, 5.679, -7.727], [-3.147, 5.675, -7.71], [0.001, 0.59, -7.703], [-6.289, 5.683, -7.694], [-3.141, 2.545, -7.73], [0.002, 2.556, -7.725], [-6.285, 7.648, -7.723], [-3.15, 7.639, -7.722], [-3.145, 5.102, -5.892], [-3.145, 3.208, -5.909], [-0.0, 5.107, -5.9], [0.0, 3.214, -5.905], [-6.29, 5.104, -5.885], [-3.148, 8.307, -5.907], [-0.002, 0.01, -5.891], [-6.288, 8.31, -5.906], [-4.718, 2.55, -4.994], [-1.573, 5.681, -4.994], [-1.573, 2.55, -4.994], [1.573, 5.681, -4.994], [-4.718, 7.647, -4.994], [-4.718, 5.681, -4.994], [1.573, 2.55, -4.994], [-7.864, 5.681, -4.994], [-1.573, 5.109, -3.178], [-1.573, 3.217, -3.178], [1.573, 5.109, -3.178], [1.573, 3.217, -3.178], [-4.718, 5.109, -3.178], [-4.718, 3.217, -3.178], [-7.864, 5.109, -3.178], [-4.718, 8.314, -3.178], [-3.145, 2.55, -2.27], [0.0, 5.681, -2.27], [0.0, 2.55, -2.27], [0.0, 0.584, -2.27], [-3.145, 7.647, -2.27], [-3.145, 5.681, -2.27], [-6.291, 7.647, -2.27], [-6.291, 5.681, -2.27], [0.0, 5.109, -0.454], [0.0, 3.217, -0.454], [0.0, 0.012, -0.454], [-6.291, 8.314, -0.454], [-3.145, 5.109, -0.454], [-3.145, 3.217, -0.454], [-6.291, 5.109, -0.454], [-3.145, 8.314, -0.454], [-1.573, 2.55, 0.454], [1.573, 5.681, 0.454], [1.573, 2.55, 0.454], [-7.864, 5.681, 0.454], [-4.718, 2.55, 0.454], [-1.573, 5.681, 0.454], [-4.718, 7.647, 0.454], [-4.718, 5.681, 0.454], [1.573, 5.109, 2.27], [1.573, 3.217, 2.27], [-7.864, 5.109, 2.27], [-4.718, 8.314, 2.27], [-1.573, 5.109, 2.27], [-1.573, 3.217, 2.27], [-4.718, 5.109, 2.27], [-4.718, 3.217, 2.27], [0.0, 2.55, 3.178], [0.0, 0.584, 3.178], [-6.291, 7.647, 3.178], [-6.291, 5.681, 3.178], [-3.145, 2.55, 3.178], [0.0, 5.681, 3.178], [-3.145, 7.647, 3.178], [-3.145, 5.681, 3.178], [0.0, 0.012, 4.994], [-6.291, 8.314, 4.994], [-6.291, 5.109, 4.994], [-3.145, 8.314, 4.994], [0.0, 5.109, 4.994], [0.0, 3.217, 4.994], [-3.145, 5.109, 4.994], [-3.145, 3.217, 4.994], [1.576, 2.546, 5.9], [-7.862, 5.682, 5.9], [-4.718, 7.649, 5.907], [-4.719, 5.687, 5.898], [-1.572, 2.549, 5.894], [1.575, 5.686, 5.89], [-4.72, 2.554, 5.901], [-1.574, 5.689, 5.887], [-1.578, 5.116, 7.695], [1.581, 5.104, 7.7], [-7.857, 5.106, 7.722], [-4.721, 5.12, 7.719], [-1.568, 3.219, 7.713], [1.58, 3.21, 7.722], [-4.721, 3.223, 7.721], [-4.721, 8.309, 7.731], [-0.0, 5.696, 8.565], [-3.139, 5.699, 8.6], [0.002, 0.576, 8.608], [0.004, 2.527, 8.6], [-3.145, 2.553, 8.602], [-6.29, 5.68, 8.627], [-3.147, 7.655, 8.638], [-6.288, 7.632, 8.644], [0.019, 5.124, 10.365], [0.002, 3.24, 10.42], [-3.148, 5.162, 10.429], [-3.129, 3.272, 10.422], [-6.296, 10.188, 10.449], [-3.142, 8.343, 10.462], [-6.316, 8.302, 10.477], [-6.284, 5.135, 10.484], [1.56, 5.733, 11.172], [-1.538, 5.763, 11.217], [-4.7, 5.775, 11.249], [-1.552, 2.52, 11.296], [-7.881, 5.676, 11.292], [-7.908, 7.606, 11.346], [-1.552, 7.723, 11.351], [-4.718, 7.678, 11.444], [-1.258, 5.266, 13.048], [-5.074, 9.554, 13.18], [-2.95, 3.194, 13.286], [1.415, 5.603, 13.332], [-4.54, 5.468, 13.403], [-0.129, 3.036, 13.546], [-2.752, 7.898, 13.567], [-6.9, 7.047, 13.559], [-4.989, 7.77, 15.368], [-0.438, 5.131, 15.43], [0.379, 1.009, 15.401], [-6.603, 5.004, 15.359], [1.976, 3.798, 15.334], [-4.292, 3.768, 15.587], [-2.875, 6.175, 15.565], [-1.937, 2.364, 15.57], [-5.473, 9.454, 17.494], [-4.726, 5.696, 17.504], [-0.768, 6.919, 17.497], [0.02, 3.093, 17.363], [1.583, 5.577, 17.468], [-7.07, 6.936, 17.296], [-3.13, 8.181, 17.483], [-2.334, 4.363, 17.514], [0.429, 1.195, 19.425], [-5.112, 7.564, 19.484], [-4.326, 3.738, 19.477], [-0.378, 4.995, 19.456], [1.971, 3.697, 19.441], [-6.687, 5.01, 19.439], [-2.731, 6.296, 19.486], [-1.954, 2.419, 19.461], [-5.503, 9.452, 21.518], [-4.695, 5.642, 21.445], [-0.772, 6.93, 21.483], [0.021, 3.088, 21.406], [1.593, 5.64, 21.44], [-7.068, 6.886, 21.434], [-3.139, 8.207, 21.504], [-2.338, 4.352, 21.429], [0.429, 1.264, 23.441], [-5.169, 7.42, 23.535], [-4.275, 3.806, 23.508], [-0.376, 4.961, 23.413], [1.986, 3.704, 23.437], [-6.656, 5.009, 23.443], [-2.755, 6.272, 23.389], [-1.959, 2.454, 23.436]]}}], "notes_on_the_results": {"notes": ["the search could add or remove atoms at the chemical potentials given, as if from a reservoir, and the interface energy includes what that gained; had the two crystals been their only source, with pure elements left over or the alloy's proportions shifted, the same cells would give 2.02 J/m², or less if those elements reacted in turn"]}, "run_times": ["structure search with the learned potential PET-MAD (208 atoms): 951 s on 16 vCPUs (AMD EPYC).", "r²SCAN relaxation in our DFT code (208 atoms): 262 s on 16 vCPUs (AMD EPYC).", "r²SCAN single point in our DFT code (208 atoms): 1,821 s on 16 vCPUs (AMD EPYC)."]}